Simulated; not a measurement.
{"formula": "TlInSe2", "space_group": "I4/mcm", "property": "relaxed structure and ground state", "method": {"name": "optB86b-vdW", "program": "VASP 6.6.1", "in_general": "The crystal is relaxed with density functional theory in VASP, a plane-wave PAW code, using optB86b-vdW, a nonlocal van der Waals functional, with spin. DFT starts from a learned potential's guess (PET-MAD or PET-OMat) where that lies near the starting structure, and from the starting structure too where the guess goes far. A few collinear magnetic orders are tried wherever a moment survives, and the relaxation keeps the starting symmetry unless such an order lowers it. All this is at 0 K, for perfectly ordered crystals, without zero-point energy, spin–orbit coupling or a Hubbard U. VASP gives the energies, forces and stresses, and our own optimiser moves the atoms and the cell, with the stress corrected for the finite cutoff.", "caveats": ["Spin–orbit coupling, which is left out, may narrow or close this gap. In our tests on 202 insulators with thallium, pooled over methods from PBE and r²SCAN to hybrids and G₀W₀, it took 0.15 eV off the gap in the median, and up to 1.0."]}, "values": {"volume_Å3_per_atom": 28.02, "density_g_per_cm3": 7.07, "formation_energy_eV_per_atom": -0.521, "band_gap_eV": 0.6, "least_direct_gap_eV": 0.6, "magnetic_order": "none"}, "structure": {"cell": {"a": 8.063, "c": 6.897}, "sites": [["Tl", "4a", 0, 0, 0.25], ["In", "4b", 0, 0.5, 0.25], ["Se", "8h", 0.1759, 0.6759, 0]], "relaxed_in": "optB86b-vdW", "starting_structure": "a measured one from the Crystallography Open Database", "before_relaxation": {"space_group": "I4/mcm", "cell": {"a": 8.064, "c": 6.833}, "sites": [["Tl", "4a", 0, 0, 0.25], ["In", "4b", 0, 0.5, 0.25], ["Se", "8h", 0.174, 0.674, 0]]}}, "measured": ["Measured at an unlisted temperature: a = 8.064 Å and c = 6.833 Å (Banys et al., Materials Letters 9, 269, 1990; COD 1537727). The relaxed volume is 0.9% larger. In the measured cell, the relaxed fractional coordinates put every atom within 0.03 Å of its measured place."], "notes_on_the_results": {"notes": ["Relaxed TlInSe₂: space group I4/mcm, 8 atoms in the primitive cell, 28.02 Å³ per atom, 7.07 g/cm³", "Neighbours: Tl has 8 Se at 3.44 Å and 2 Tl at 3.45 Å. In has 4 Se at 2.64 Å [InSe₄ tetrahedron, angles 99 to 115°]. Se has 2 In at 2.64 Å (81° apart) and 4 Tl at 3.44 Å. The shortest In–In distance is 3.45 Å.", "Formation energy: −0.521 eV per atom, from hcp Tl (space group P6_3/mmc), tetragonal In (space group I4/mmm) and trigonal Se (space group P3_121).", "Magnetism: no moments survive from a start with parallel spins.", "Band gap (optB86b-vdW): 0.60 eV, direct, at the zone-boundary point k = (1, 0, 0). Spin–orbit coupling, which is left out, may narrow or close this gap. In our tests on 202 insulators with thallium, pooled over methods from PBE and r²SCAN to hybrids and G₀W₀, it took 0.15 eV off the gap in the median, and up to 1.0. Here k is in the reciprocal axes of the conventional cell."]}, "run_times": {"this_calculation": ["VASP, optB86b-vdW single point (8 atoms, 3×3×3 k-mesh, spin-polarised, light settings): 42 s on 16 vCPUs (AMD EPYC).", "The learned potential PET-OMat, finite-difference Hessian to precondition DFT's relaxation, 2 runs (8 atoms): 9 to 10 s each on 4 vCPUs (AMD EPYC).", "VASP, optB86b-vdW relaxation, 2 runs (8 atoms): 1.8 min (5×5×5 k-mesh, 3 steps) and 14 min (3×3×3 k-mesh, 4 steps) on 16 vCPUs (AMD EPYC).", "VASP, optB86b-vdW single point with band energies (8 atoms, 5×5×5 k-mesh, bands at 64 k-points): 1.9 min on 16 vCPUs (AMD EPYC).", "Together these used 4.9 vCPU-hours."]}}